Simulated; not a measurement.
{"formula": "Ce3Al", "space_group": "P6_3/mmc", "property": "relaxed structure and ground state", "method": {"name": "r²SCAN", "program": "VASP 6.6.1", "in_general": "The crystal is relaxed with density functional theory in VASP, a plane-wave PAW code, using r²SCAN, a meta-GGA functional, with spin. DFT starts from a learned potential's guess (PET-MAD or PET-OMat) where that lies near the starting structure, and from the starting structure too where the guess goes far. A few collinear magnetic orders are tried wherever a moment survives, and the relaxation keeps the starting symmetry unless such an order lowers it. All this is at 0 K, for perfectly ordered crystals, without zero-point energy, spin–orbit coupling, a Hubbard U or long-range dispersion forces. VASP gives the energies, forces and stresses, and our own optimiser moves the atoms and the cell, with the stress corrected for the finite cutoff."}, "notes": ["r²SCAN leaves the 4f electron of trivalent Ce at the Fermi level, which can make an insulator a metal. A partly filled 4f shell has several states in r²SCAN, and a calculation can end in one that is up to 0.1 eV per atom above the lowest."], "values": {"volume_Å3_per_atom": 26.49, "density_g_per_cm3": 7.01, "formation_energy_eV_per_atom": -0.218, "cohesive_energy_eV_per_atom": 4.12, "band_gap_eV": 0.0, "magnetic_order": "antiferromagnetic", "net_spin_moment_μB_per_formula_unit": 0.0, "largest_atomic_spin_moment_μB": 0.8}, "structure": {"cell": {"a": 6.771, "c": 5.338}, "sites": [["Ce", "6h", 0.8165, 0.633, 0.25], ["Al", "2c", "1/3", "2/3", 0.25]], "relaxed_in": "r²SCAN", "starting_structure": "a measured one from the Crystallography Open Database", "before_relaxation": {"space_group": "P6_3/mmc", "cell": {"a": 7.043, "c": 5.451}, "sites": [["Ce", "6h", 0.8238, 0.6476, 0.25], ["Al", "2c", "1/3", "2/3", 0.25]]}}, "measured": ["Measured at an unlisted temperature: a = 7.043 Å and c = 5.451 Å (Havinga, Journal of the Less-Common Metals 41, 241, 1975; COD 1540060). The relaxed volume is 9.5% smaller. In the measured cell, the relaxed fractional coordinates put every atom within 0.09 Å of its measured place."], "notes_on_the_results": {"notes": ["Relaxed Ce₃Al: space group P6_3/mmc, 8 atoms in the primitive cell, 26.49 Å³ per atom, 7.01 g/cm³", "Neighbours: Ce has 8 Ce (2 at 3.04, 4 at 3.43 and 2 at 3.73 Å) and 4 Al (2 at 3.20 and 2 at 3.39 Å) [anticuboctahedron]. Al has 12 Ce (6 at 3.20 and 6 at 3.39 Å) [anticuboctahedron].", "DFT ends in this structure both from the starting structure and from a learned potential's guess.", "Formation energy: −0.218 eV per atom, from fcc Ce (space group Fm-3m) and fcc Al (space group Fm-3m).", "Magnetism: undecided, since the lowest states are too close to rank with confidence. One has a net moment of 3.2 μB per formula unit, and the results here are for another, which is antiferromagnetic, with no net moment. Spins are parallel out to 3.04 Å, and opposed in half of the Ce–Ce pairs at 3.43 Å and in none at 3.73 Å. The spins form (001) layers 2.7 Å apart, two up and two down. The moments within atomic spheres, whose radii are about 0.4 of each atom's shortest bond and so grow with it, are Ce ±0.80 μB.", "This is the lowest state found from 15 collinear starts. On the structure relaxed from parallel spins, rougher runs with fewer k-points give the states these energies in meV per Ce, by the share of Ce–Ce pairs that are opposed: parallel, 0; this order (none at 3.09 Å, half at 3.41 Å and none at 3.67 Å), +2.6; none at 3.09 Å, half at 3.41 Å and 2/3 at 3.67 Å, +4.3; 1/3 at 3.09 Å, 1/4 at 3.41 Å and 1/3 at 3.67 Å, +8.1. With each relaxed and with the full k-points, this state lies 1.7 meV per Ce below parallel spins. The list leaves out further states, from +11.9 up.", "Band gap (r²SCAN): none, so it is a metal. The density of states at the Fermi level, averaged over about 0.1 eV, is 1.78 per eV per atom."]}, "run_times": {"this_calculation": ["VASP, r²SCAN single point, 12 runs (8 atoms, light settings): from 2.6 min (150 k-points) to 92 min (150 k-points, spin-polarised) on 4 vCPUs, summing to 4.0 h.", "VASP, r²SCAN single point, 10 runs (spin-polarised): from 4.5 min (8 atoms, 288 k-points) to 1.9 h (32 atoms, 72 k-points, light settings) on 16 vCPUs, summing to 4.2 h.", "VASP, r²SCAN single point (32 atoms, 72 k-points, spin-polarised): 2.8 h on 32 vCPUs (AMD EPYC).", "The learned potential PET-OMat, finite-difference Hessian to precondition DFT's relaxation, 5 runs: from 9 s to 11 s (both of those: 8 atoms) on 4 vCPUs (AMD EPYC), summing to 49 s.", "VASP, r²SCAN relaxation, 4 runs (spin-polarised): from 6.7 min (8 atoms, 36 k-points, 5 steps) to 33 min (16 atoms, 75 k-points, 4 steps) on 16 vCPUs, summing to 72 min.", "VASP, r²SCAN relaxation, unfinished (32 atoms, 24 k-points, spin-polarised): 10 h on 32 vCPUs (Intel Xeon).", "VASP, r²SCAN single point with band energies (16 atoms, 144 k-points, bands at 38 k-points, spin-polarised): 37 min on 16 vCPUs (AMD EPYC).", "Together these used 521 vCPU-hours."]}}